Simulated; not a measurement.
{"formula": "CsCdAsSe3", "space_group": "P2_1/c", "property": "point defect", "of": {"defect": "V on As's site"}, "method": {"name": "DD-RSH-CAM supercell at one k-point, with the atoms held where r²SCAN+rVV10 left them after a search in PBEsol, and corrected for its size", "program": "Our DFT code for the hybrid's energies, with VASP 6.6.1 for the search and the defect's orbitals, our DFT code for the band gap and the permittivities, and pydefect 0.10.1 for the correction", "known_error": "Only four levels of V to Ni in semiconductors were checked, which were 0.5 eV from measured ones on average and up to 1.2. Those checks against measurement, and any on this hybrid's levels in the notes, took its energies from VASP, and weren't repeated with our DFT code's, which are used here."}, "notes": ["Charges from +2 to −4 were calculated, in a supercell of 48 atoms whose images lie 12.5 Å apart. There, at one mean-value k-point, away from Γ, VASP relaxed 41 defect structures with PBEsol, and then, with r²SCAN+rVV10, the best at each charge that the defect held. A relaxation stops, often at its first step in the second functional, once it is predicted to gain under 4 meV more in the first or 8 meV in the second, and that gain is counted. One that runs out of steps may have up to 50 meV left. The size correction (after Kumagai and Oba) uses a static permittivity of 6.5 to 10.5 by axis.", "Where V has a partly filled d or f shell, its levels are less sure, since its structures and spins come from semilocal functionals, and a hybrid too can misplace such a shell.", "Only the nearest neighbours are listed, so longer bonds may be left out.", "The remaining notes are on the crystal's structure and ground state.", "The gap in r²SCAN+rVV10 is typically 20 to 30% too narrow, by our tests."], "caution": "Some of these results are doubtful; see the notes after them.", "values": {"host_band_gap_eV": 3.48, "stable_charges": null, "transition_levels": [{"charges": "+1/0", "above_valence_band_eV": null, "below_conduction_band_eV": null}, {"charges": "0/-1", "above_valence_band_eV": null, "below_conduction_band_eV": null}, {"charges": "-1/-2", "above_valence_band_eV": 2.54, "below_conduction_band_eV": 0.94}, {"charges": "-2/-3", "above_valence_band_eV": null, "below_conduction_band_eV": null}]}, "structure": {"cell": {"a": 10.377, "b": 6.886, "c": 14.674, "beta": 132.18}, "sites": [["Cs", "4e", 0.1169, 0.207, 0.1818], ["Cd", "4e", 0.4818, 0.1714, 0.1425], ["As", "4e", 0.4027, 0.6441, 0.0321], ["Se", "4e", 0.2085, 0.1148, 0.4719], ["Se", "4e", 0.2535, 0.6848, 0.3446], ["Se", "4e", 0.3387, 0.6533, 0.6341]], "relaxed_in": "r²SCAN+rVV10", "starting_structure": "a measured one from the Crystallography Open Database"}, "ground_state": {"method": "r²SCAN+rVV10", "program": "our DFT code", "energy_above_hull_meV_per_atom": 0, "magnetic_order": "none"}, "notes_on_the_results": {"notes": ["VASP then ran DD-RSH-CAM on seven of the defect's structures and on the perfect cell, with the atoms held. Those are the states that were stable in r²SCAN or might become so, with any other spin that lay lowest in PBEsol but that neither of the two could hold, and the hybrid hasn't tested any other charge. The valence-band top is the perfect cell's highest level, moved by r²SCAN's step from its k-point to the true top, and the gap of 3.5 eV is DD-RSH-CAM's by our DFT code. DD-RSH-CAM's share of exact exchange falls from 100% at short range to 19% at long range, which is the inverse of the crystal's electronic permittivity, and is half way between at 0.4 Å. Our DFT code then ran each of VASP's DD-RSH-CAM supercells again, with its own PAW files, starting from VASP's spins, and sought no other spin. The hybrid's energies and forces, the potentials for its size corrections and the perfect cell's levels are all our DFT code's. VASP's runs give only the shapes and heights of the defect's orbitals, which decide whether a state counts, and the atoms' shares of the spin.", "The study in r²SCAN has these doubts. At a charge of 0 the search missed a lower structure, that of the next charge, so its energy and levels aren't settled. That charge may be the lowest in mid-gap, so the energy there isn't settled. The hybrid ran only on its structures, so a level beside a charge of 0 isn't settled here either.", "As the Fermi level rises through the gap, the defect's charge seems to go from +1 to 0, then −1, then −2, then −3. (+1/0) isn't settled, and came out 1.01 eV above the valence-band top and 2.47 eV below the conduction-band bottom. (0/−1) isn't settled, and came out 2.17 eV above the valence-band top and 1.31 eV below the conduction-band bottom. (−1/−2) lies 2.54 eV above the valence-band top and 0.94 eV below the conduction-band bottom.", "At a charge of +1, with one unpaired electron and 79% of the atoms' spin on one V, it has 4 Se at 2.30 to 2.47 Å, where As had 3 Se at 2.37 to 2.44 Å, and lies 0.4 Å off the site, and one Se atom has moved 1.6 Å towards the defect's site. At a charge of 0, with two unpaired electrons and 93% of the atoms' spin on one V, it has 3 Se at 2.36 to 2.39 Å and 1 As at 2.77 Å, where As had 3 Se at 2.37 to 2.44 Å, and lies 0.5 Å off the site, and one Se atom has moved 0.7 Å towards the defect's site. At a charge of −1, with three unpaired electrons and 88% of the atoms' spin on one V, it has 3 Se at 2.41 to 2.45 Å and 1 As at 2.80 Å, where As had 3 Se at 2.37 to 2.44 Å, and lies 0.4 Å off the site. At a charge of −2, with two unpaired electrons and 91% of the atoms' spin on one V, it has 3 Se at 2.41 to 2.45 Å and 1 As at 2.52 Å, where As had 3 Se at 2.37 to 2.44 Å, and lies 0.3 Å off the site, and one As atom has moved 1.0 Å towards the defect's site. At a charge of −3, with three unpaired electrons and 84% of the atoms' spin on one V, it has 3 Se at 2.37 to 2.44 Å and 1 As at 2.77 Å, where As had 3 Se at 2.37 to 2.44 Å, and lies 0.3 Å off the site.", "At a charge of −3, DD-RSH-CAM leaves a force of 0.7 eV/Å, net of any in the perfect cell, on an atom, so that state might gain up to some tenths of an eV by relaxing.", "In r²SCAN another spin lay about as low at a charge of −1 and −3. The hybrid may not have been run with that spin, so such a charge may be more stable than it seems here.", "In the study in r²SCAN, the last electron at a charge of −2 and −3 is bound hardly more deeply, if at all, than one that traps itself in the perfect crystal, which gains 0.68 eV with its self-interaction avoided. So it may belong or pass to the host, and those charges may not be stable.", "At one or more charges, the potentials at the distant atoms, on which the correction for the supercell's size is aligned, disagree among themselves. So that correction is unusually uncertain there, and the values that it's likeliest to spoil aren't given."]}, "run_times": {"this_property": ["Our DFT code, r²SCAN DFPT permittivity and Born charges with their ground state (24 atoms, 24 k-points, further k-points of its own for the field's response): 3.8 min on 16 vCPUs (Intel Xeon).", "Our DFT code, RPA@r²SCAN dielectric matrix at one q-point with its ground state (24 atoms, 2 k-points, 3,241 empty bands, 100 eV screening cutoff): 7.0 min on 16 vCPUs (Intel Xeon).", "Our DFT code, DD-RSH-CAM single point (24 atoms, 18 k-points): 7.8 min on 32 vCPUs (Intel Xeon).", "Our DFT code, DD-RSH-CAM's screened stand-in single point with band energies (24 atoms, 18 k-points, bands at 3 k-points): 16 min on 32 vCPUs (Intel Xeon).", "Our DFT code, r²SCAN single point (24 atoms, 18 k-points): 27 s on 4 vCPUs (AMD EPYC).", "Our DFT code, r²SCAN single point (24 atoms, 54 k-points): 19 s on 16 vCPUs (AMD EPYC).", "Our DFT code, r²SCAN single point with band energies, 4 runs (24 atoms): from 15 s (45 k-points, bands at 4 k-points) to 35 s (18 k-points, bands at 58 k-points) on 16 vCPUs, summing to 1.7 min.", "Our DFT code, HSE06 single point with band energies (24 atoms, 18 k-points, bands at 3 k-points): 6.3 min on 32 vCPUs (Intel Xeon).", "Our DFT code, r²SCAN DFPT Γ-point phonons, permittivity and Born charges with their ground state (24 atoms, 24 k-points, further k-points of its own for the field's response): 8.0 min on 16 vCPUs (Intel Xeon).", "pydefect, finite-size charge corrections, 55 runs: 1 to 5 s each on 4 vCPUs, summing to 2.3 min.", "Our DFT code, DD-RSH-CAM single point of a supercell, 8 runs (48 atoms, 1 k-point): from 2.7 min to 45 min (spin-polarised) on 4 vCPUs (Intel Xeon), summing to 3.1 h.", "Its runs, timed or not, include those on the perfect crystal, and the semilocal search for the defect's structures."]}}